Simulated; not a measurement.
{"formula": "LiCoO2", "space_group": "R-3m", "property": "the elastic constants, and the bulk, shear and Young's moduli", "method": {"name": "small strains, starting from the crystal as relaxed in r²SCAN+D3", "program": "our DFT code", "run_in": "r²SCAN+D3", "as_run": ["Our DFT code strained the relaxed crystal, in r²SCAN+D3."], "by_quantity": ["bulk modulus: r²SCAN+D3, Hill's mean"], "in_general": "The cell is strained slightly along each independent direction, its atoms are relaxed, and the elastic constants are read from the stresses, in the ground state's own method and magnetic order. The moduli are Hill's means for a dense polycrystal at 0 K. They say how a perfect crystal gives at first, and nothing of when it yields or breaks. Our DFT code, VASP or ABINIT gives the forces and stresses, and our own scripts fit the constants to them. Outside our DFT code they also relax the atoms, and they correct VASP's stress for its cutoff."}, "notes": ["Our DFT code strained the relaxed crystal, in r²SCAN+D3."], "structure": {"cell": {"a": 2.799, "c": 13.841}, "sites": [["Li", "3a", 0, 0, 0], ["Co", "3b", 0, 0, 0.5], ["O", "6c", 0, 0, 0.2401]], "relaxed_in": "r²SCAN+D3", "starting_structure": "a measured one from the Crystallography Open Database"}, "values": {"bulk_modulus_in_GPa": 170, "shear_modulus_in_GPa": 108, "Young's_modulus_in_GPa": 266}, "notes_on_the_results": {"notes": ["Elastic constants in GPa (atoms relaxed under strains of about 1%, x along a and y in the plane of a and b): C₁₁ = 410, C₁₂ = 111, C₁₃ = 72.5, C₃₃ = 249, C₄₄ = 74.0, C₁₄ = −1.3.", "A polycrystal, by Hill's mean: bulk modulus 170 GPa, shear modulus 108 GPa, Young's modulus 266 GPa, Poisson's ratio 0.24."]}, "run_times": {"this_calculation": ["Our DFT code, r²SCAN+D3 relaxation in a fixed cell for the elastic constants, 4 runs (4 atoms, 784 k-points): from 10 s to 34 s (both of those: 3 steps) on 4 vCPUs (Intel Xeon), summing to 70 s."]}}